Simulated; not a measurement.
{"formula": "CsVMoF6", "space_group": "Imma", "property": "band gap", "method": {"name": "HSE06, without phonons or spin–orbit coupling", "program": "dft", "known_error": "In our tests on 44 magnetic insulators of 3d metals, HSE06 missed the measured gap, mostly an edge of absorption, by 0.7 eV on average, and was usually too wide."}, "notes": ["The least direct gap is taken within one spin.", "HSE06 can hold up moments and open a false gap in a compound that is really a metal, as many with one d electron or a mixed valence are.", "An atomic sphere holds only a third to three quarters of a 4d or 5d ion's spin.", "Coordinates of k are in the reciprocal axes of the conventional cell.", "The remaining notes are on the crystal's structure and ground state.", "The gap in r²SCAN+U may be too narrow, but a U on Mo or W can also open a gap in a crystal that is really a metal.", "r²SCAN+U can choose the wrong magnetic order, or give one to a crystal that really has none."], "caution": "The crystal's structure or ground state is in some doubt; see the notes after the results.", "values": {"band_gap_eV": 2.05, "gap_type": "between opposite spins", "valence_top_at": "zone-boundary point k = (0, 0, 1)", "conduction_bottom_at": "Γ", "least_direct_gap_eV": 2.33, "least_direct_gap_at": "zone-boundary point k = (0, 0, 1)", "sizes_of_the_largest_moments_within_atomic_spheres_μB": {"V": 2.25, "Mo": 1.74}}, "structure": {"cell": {"a": 7.591, "b": 7.647, "c": 10.742}, "sites": [["Cs", "4e", 0, 0.25, 0.6048], ["V", "4c", 0.25, 0.25, 0.25], ["Mo", "4a", 0, 0, 0], ["F", "4e", 0, 0.25, 0.3216], ["F", "4e", 0, 0.25, 0.9228], ["F", "16j", 0.2011, 0.0505, 0.1222]], "relaxed_in": "r²SCAN+U (U = 1 eV on V and 2.7 eV on Mo)", "starting_structure": "a calculated one from the Alexandria database"}, "ground_state": {"method": "r²SCAN+U", "program": "dft", "energy_above_hull_meV_per_atom": 18, "band_gap_eV": 1.44, "magnetic_order": "ferromagnetic", "kind_of_order_is_decided_in_this_method": false}, "notes_on_the_results": {"notes": ["The valence top is in the majority spin, and the conduction bottom in the other.", "The remaining notes are on the crystal's structure and ground state.", "The lowest calculated mixture of competing phases rests on the fitted energy of Mo, with which that metal's compounds are usually off by 0.1 eV for each of its atoms, and seldom by over 0.3. Alloys and other metal-rich compounds of Mo are left out in r²SCAN+U, and one of them might lower the mixture.", "The magnetic order is undecided, since the lowest states are too close to rank with confidence."]}, "run_times": {"this_property": ["HSE06 single point with band energies (18 atoms, 3×3×3 k-mesh, bands at 5 k-points, spin-polarised): 49 s on 16 vCPUs (Intel Xeon)."]}}